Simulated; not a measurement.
{"formula": "C18H18O", "space_group": "P2_1", "property": "refractive index and optical absorption", "method": {"name": "r²SCAN+rVV10 by independent particles, moved to HSE06's gap, without excitons, local fields, phonons or spin–orbit coupling", "program": "dft", "known_error": "In our tests on three crystals of molecules or rare-gas atoms the refractive index was 6 to 9% too high, partly because their relaxed cells are denser than the measured ones."}, "notes": ["The onsets rest on HSE06's gap, which is too narrow in such crystals, and leave out excitons, which lower a real edge and so take back much of that error, or reverse it. In our two tests, that gap lay 0.3 and 0.4 eV above the measured edge of absorption.", "Coordinates of k are in the reciprocal axes of the conventional cell.", "The remaining notes are on the crystal's structure and ground state.", "In a crystal of molecules, the gap in r²SCAN+rVV10 was typically 35 to 45% narrower than by G₀W₀ in our tests."], "values": {"refractive_index_at_long_wavelengths": 1.78, "electronic_permittivity": 3.16, "refractive_index_at_589_nm": 1.83, "refractive_index_at_589_nm_by_polarisation": {"at 34° from c": 1.79, "along b": 1.84, "at 52° from a": 1.87}, "birefringence_at_long_wavelengths": 0.062, "birefringence_at_589_nm": 0.081, "abbe_number": 18, "onset_of_direct_absorption_at_1_per_μm_eV": 3.57, "onset_above_band_gap_eV": 0.08, "onset_of_direct_absorption_at_10_per_μm_eV": 4.39, "direct_absorption_at_589_nm_per_μm": 0, "efficiency_of_an_ideal_solar_cell_0.5_μm_thick_by_direct_absorption_percent": 0.8}, "structure": {"cell": {"a": 10.922, "b": 5.505, "c": 11.631, "beta": 107.08}, "sites": [["C", "2a", 0.04, 0, 0.1936], ["C", "2a", 0.0489, 0.6979, 0.7842], ["C", "2a", 0.0737, 0.6516, 0.6629], ["C", "2a", 0.1459, 0.8535, 0.6234], ["C", "2a", 0.173, 0.6994, 0.8828], ["C", "2a", 0.1922, 0.5861, 0.4645], ["C", "2a", 0.2155, 0.7977, 0.534], ["C", "2a", 0.2184, 0.8901, 0.9537], ["C", "2a", 0.2575, 0.543, 0.3805], ["C", "2a", 0.3075, 0.9628, 0.5199], ["C", "2a", 0.3484, 0.7086, 0.3668], ["C", "2a", 0.3399, 0.9055, 0.0491], ["C", "2a", 0.3743, 0.9171, 0.4377], ["C", "2a", 0.3658, 0.1124, 0.1225], ["C", "2a", 0.4346, 0.7252, 0.068], ["C", "2a", 0.4264, 0.4566, 0.7695], ["C", "2a", 0.4502, 0.2503, 0.8421], ["C", "2a", 0.4814, 0.1382, 0.212], ["H", "2a", -0.0181, 0.6294, 0.5924], ["H", "2a", 0.0022, 0.3205, 0.8042], ["H", "2a", 0.0035, 0.8761, 0.7813], ["H", "2a", 0.0568, 0.0233, 0.1063], ["H", "2a", 0.1324, 0.0021, 0.2632], ["H", "2a", 0.1227, 0.4777, 0.6654], ["H", "2a", 0.1226, 0.4554, 0.4759], ["H", "2a", 0.1609, 0.0552, 0.939], ["H", "2a", 0.2274, 0.5304, 0.8942], ["H", "2a", 0.238, 0.3798, 0.326], ["H", "2a", 0.2941, 0.2552, 0.1079], ["H", "2a", 0.326, 0.1251, 0.575], ["H", "2a", 0.3363, 0.475, 0.6994], ["H", "2a", 0.3992, 0.6768, 0.3009], ["H", "2a", 0.3775, 0.1101, 0.8291], ["H", "2a", 0.4193, 0.566, 0.0109], ["H", "2a", 0.4464, 1.0441, 0.4282], ["H", "2a", 0.5, 0.3001, 0.2675], ["O", "2a", 0.1471, 0.0598, 0.6628]], "relaxed_in": "r²SCAN+rVV10", "starting_structure": "a measured one from the Crystallography Open Database"}, "ground_state": {"method": "r²SCAN+rVV10", "program": "dft", "energy_above_hull_meV_per_atom": 154, "magnetic_order": "none"}, "notes_on_the_results": {"notes": ["Every transition is moved up by 0.79 eV, which makes the least direct gap 3.57 eV, as in HSE06. The band gap in HSE06 is 3.49 eV, and without phonons nothing is absorbed between the two.", "The transition across r²SCAN+rVV10's least direct gap, at a point near k = (0, 0.26, 0), is forbidden or nearly so: its Kane energy 2|p|²/m is under 0.01 eV. The first transition at that point whose mean Kane energy is 1 eV or more lies 1.02 eV higher.", "The polarisations' onsets lie close together: their spread, from where one reaches 1 per μm to where all do, is 0.07 eV.", "Up to 11 eV, the mean ε₂, smoothed by 0.1 eV, has peaks of 4.8 at 4.6 eV, 4.1 at 5.0 eV, 4.2 at 6.2 eV and 1.7 at 7.3 eV.", "The remaining notes are on the crystal's structure and ground state.", "Its volume ends 9% smaller than in the measured structure from which it began. The calculation leaves out thermal and zero-point expansion."]}, "run_times": {"this_property": ["HSE06 single point with band energies (74 atoms, 18 k-points, bands at 9 k-points): 75 s on 32 vCPUs (Intel Xeon).", "r²SCAN+rVV10 single point with independent-particle optics (74 atoms, 32 k-points, 16-point k-mesh for the optics, 265 bands, k·p interpolation between the k-points): 39 s on 16 vCPUs (AMD EPYC).", "r²SCAN+rVV10 single point with independent-particle optics (74 atoms, 32 k-points, 1 k-point for the optics, 101 empty bands): 47 s on 16 vCPUs (AMD EPYC).", "Together these used 63 vCPU-minutes."]}}